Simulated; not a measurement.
{"formula": "La3Mg2Sb3O14", "space_group": "R-3m", "property": "surface energy and band edges", "of": {"face": "(1 2 -3 2)", "terminations": ["3 O, with La2Sb2 at 0.61 Å beneath it as cut", "O, with O at 0.22 Å and O at 0.59 Å beneath it as cut"]}, "method": {"name": "r²SCAN on a slab", "program": "dft"}, "notes": ["The cut isn't flat, but goes round some atoms.", "The cut breaks 8.2 La–O (2.38 to 2.63 Å), 5.8 Sb–O (1.94 to 2.01 Å) and 4.9 Mg–O (1.97 to 2.12 Å) bonds per nm², besides 4.1 Mg–O (2.63 Å) contacts, for the two new faces together.", "The slab's two sides differ, so its energy and stress are their means, and any pair of numbers is in the order of the terminations.", "The slab is bare and stoichiometric. A learned potential (PET-OMat) chose its cut.", "The values leave out spin–orbit coupling.", "The remaining notes are on the crystal's structure and ground state.", "The gap in r²SCAN is typically 20 to 30% too narrow, by our tests."], "caution": "Some of these results are doubtful; see the notes after them.", "values": {"mean_surface_energy_J_per_m2": null, "ionisation_energy_eV": null, "electron_affinity_eV": null}, "structure": {"cell": {"a": 7.497, "c": 17.744}, "sites": [["La", "9d", 0.5, 0, 0.5], ["Mg", "3a", 0, 0, 0], ["Mg", "3b", 0, 0, 0.5], ["Sb", "9e", 0.5, 0, 0], ["O", "6c", 0, 0, 0.111], ["O", "18h", 0.1327, 0.8673, 0.687], ["O", "18h", 0.1422, 0.8578, 0.4413]], "relaxed_in": "r²SCAN", "starting_structure": "a calculated one from the Open Quantum Materials Database", "slab": {"atoms": 176, "thickness_A": 18.9, "surface_cell": {"a": 10.48, "b": 12.6, "gamma": 112.8}}}, "ground_state": {"method": "r²SCAN", "program": "dft", "energy_above_hull_meV_per_atom": 7, "magnetic_order": "none"}, "notes_on_the_results": {"notes": ["As cut, the slab has an electric field inside, from a polar cut or from charge that passes between its sides, and it wasn't relaxed. Another termination of this face needn't have one. Such a field tilts a slab's levels, and makes its energy depend on its thickness. So its figures are unreliable, and none is given as a value.", "The remaining notes are on the crystal's structure and ground state.", "The crystal lies 7 meV per atom above another structure of this formula, one from our own calculations in space group Cm."], "on_the_method": {"known_error": "None applies, since it gives no value."}}, "run_times": {"this_property": ["The learned potential PET-OMat, first guess at the structure, which DFT may not use (22 atoms): 9 s on 4 vCPUs (AMD EPYC).", "The learned potential PET-OMat, screening and relaxations of candidate slabs, 6 runs (at most 128 atoms): from 2.3 min (1 face) to 18 min (12 faces) on 16 vCPUs (AMD EPYC), summing to 39 min.", "r²SCAN single point, 28 runs: from 7 s (44 atoms, 24 k-points) to 19 min (176 atoms, 32 k-points, cell with vacuum) on 16 vCPUs, summing to 2.4 h.", "r²SCAN single point, 4 runs (22 atoms): from 34 s (42 k-points) to 57 s (60 k-points) on 4 vCPUs (Intel Xeon), summing to 2.7 min.", "r²SCAN single point, 2 runs (176 atoms, 30 k-points, cell with vacuum): 5.0 to 11 min each on 32 vCPUs.", "r²SCAN relaxation in a fixed cell, 3 runs (cell with vacuum): from 3.5 min (110 atoms, 3 k-points, 18 steps) to 11 min (176 atoms, 15 k-points, 8 steps) on 16 vCPUs, summing to 18 min.", "r²SCAN single point with band energies (22 atoms, 3×3×3 k-mesh, bands at 1 k-point): 15 s on 4 vCPUs (Intel Xeon).", "HSE06 single point with band energies (22 atoms, 3×3×3 k-mesh, bands at 1 k-point): 19 s on 16 vCPUs (AMD EPYC).", "Together these used 62 vCPU-hours.", "These runs were for 10 cuts of its faces together."]}}